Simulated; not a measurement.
{"formula": "TaS4I", "space_group": "C2/c", "property": "relaxed structure and formation energy", "method": {"name": "r²SCAN+rVV10", "program": "dft", "known_error": "On crystals of molecules or chains in our tests, it missed measured formation enthalpies by 0.07 eV per atom and volumes by 3% on average. Its competing phases and elements may have used any of our builds. Put on one zero, their energies agreed within 0.13 meV per atom in nine of ten, but about one magnetic run in fifty ended in another state."}, "notes": ["The values with spin–orbit coupling rest on a further run, with no atom moved. All the others leave it out.", "The hull is built from a list of measured and predicted phases of these elements, in the same method. Most of those were relaxed by a learned potential and then loosely by DFT, which in a few left the potential's cell as it was.", "In our tests the cohesive energies of 22 transition metals missed by 0.4 eV per atom on average, and a compound carries its elements' errors in proportion.", "A label such as S1 counts that element's sites, in the structure's order.", "The formation energy is relative to bcc Ta, orthorhombic S₈ and solid I₂."], "caution": "Some of these results are doubtful; see the notes after them.", "values": {"formation_energy_eV_per_atom": -0.611, "energy_above_hull_meV_per_atom": 32, "cohesive_energy_eV_per_atom": 4.29, "band_gap_eV": 0.0, "states_at_fermi_level_per_eV_per_atom": 0.08, "unenhanced_sommerfeld_coefficient_mJ_per_K2_per_mol_of_atoms": 0.19, "density_g_per_cm3": 4.7, "volume_Å3_per_atom": 25.66, "magnetic_order": "none", "formation_energy_with_spin_orbit_eV_per_atom": -0.606, "band_gap_with_spin_orbit_eV": 0.0, "states_at_fermi_level_with_spin_orbit_per_eV_per_atom": 0.06, "dimensions_of_bonding": 1, "is_polar": false, "nearest_neighbours_Å": {"S–S": 2.1, "Ta–S": 2.5, "I–I": 3.13}, "neighbours": {"Ta": "8 S (4 at 2.50, 2 at 2.52 and 2 at 2.53 Å) and 2 Ta at 3.11 Å", "S1": "1 S at 2.10 Å and 2 Ta at 2.50 Å", "S2": "1 S at 2.10 Å and 2 Ta at 2.52 and 2.53 Å", "I": "2 I at 3.13 Å (168° apart)"}, "lowest_mixture_of_other_formulas": [{"formula": "TaS3", "space_group": "P2_1/m", "share_of_atoms": 0.667, "formation_energy_eV_per_atom": -0.964, "structure_is_from": "the Materials Project"}, {"formula": "I2", "share_of_atoms": 0.167}, {"formula": "S", "share_of_atoms": 0.167}], "energy_above_that_mixture_meV_per_atom": 32}, "structure": {"cell": {"a": 9.528, "b": 11.012, "c": 6.217, "beta": 109.22}, "sites": [["Ta", "4e", 0, 0.0004, 0.25], ["S", "8f", 0.0434, 0.1738, 0.5229], ["S", "8f", 0.1766, 0.1093, 0.0893], ["I", "4e", 0, 0.4853, 0.25]], "relaxed_in": "r²SCAN+rVV10", "before_relaxation": {"source": "a calculated one from the Alexandria database", "space_group": "P-1", "cell": {"a": 6.272, "b": 7.716, "c": 7.959, "alpha": 102.4, "beta": 101.98, "gamma": 101.21}, "sites": [["Ta", "2i", 0.25, 0.0001, 0.5], ["S", "2i", 0.02, 0.874, 0.6898], ["S", "2i", 0.0871, 0.2742, 0.5816], ["S", "2i", 0.4122, 0.9271, 0.2331], ["S", "2i", 0.4811, 0.7973, 0.6128], ["I", "2i", 0.2501, 0.4912, 0.0085]]}}, "notes_on_the_results": {"notes": ["DFT reaches this structure both by itself and after a learned potential has taken the relaxation's first steps. No distortion of lower symmetry was looked for, except any that an order of spins or orbitals brings, so the crystal may be unstable against one.", "The states at the Fermi level are averaged over about 0.1 eV. Its bands overlap so little that this average may be what gives it most of them, so they and the Sommerfeld coefficient are only rough.", "The crystal's relaxation began in space group P-1 with 12 atoms in the primitive cell, and ended within 0.03 Å of the higher symmetry of space group C2/c.", "Through its 8 S, Ta shares faces with 2 Ta. That count leaves out I.", "The strongest bonds, judged by their lengths, form chains, and the shortest contact between those is S–I at 3.21 Å.", "Another structure of this formula, one from Alexandria in space group P-1, is level with the crystal, and has nearly the same volume.", "No lower state came from starting with parallel spins.", "It has no gap, as the valence and conduction bands overlap, by at least 0.11 eV.", "With spin–orbit coupling it has no gap, as the valence and conduction bands overlap by at least 0.06 eV. Without it there is none, as they overlap by at least 0.11 eV. The two overlaps come from different k-points, so a change in them needn't all be the coupling's.", "Its bands, in r²SCAN+rVV10, touch or overlap only slightly, and that functional can close a real gap."]}, "run_times": {"relaxation_and_ground_state": ["The learned potential PET-MAD, first guess at the structure, which DFT may not use (12 atoms): 13 s on 4 vCPUs (Intel Xeon).", "r²SCAN+rVV10 single point, 8 runs (12 atoms): from 8 s (36 k-points, spin-polarised) to 21 s (144 k-points) on 16 vCPUs (Intel Xeon), summing to 97 s.", "r²SCAN+rVV10 relaxation, 11 runs (12 atoms): from 9 s (36 k-points, 2 steps) to 67 s (96 k-points, 14 steps) on 16 vCPUs, summing to 5.2 min.", "r²SCAN+rVV10 single point with band energies, 3 runs (12 atoms, 80 k-points): from 8 s (bands at 45 k-points) to 21 s (bands at 252 k-points) on 16 vCPUs, summing to 44 s.", "r²SCAN+rVV10 single point with density of states (12 atoms, 60 k-points, 480-point k-mesh for the density of states): 8 s on 16 vCPUs (AMD EPYC).", "r²SCAN+rVV10+SOC single point with density of states (12 atoms, 60 k-points, 480-point k-mesh for the density of states): 46 s on 16 vCPUs (Intel Xeon).", "r²SCAN+rVV10+SOC single point with band energies (12 atoms, 60 k-points, bands at 16 k-points): 24 s on 16 vCPUs (Intel Xeon).", "Together these used 2.4 vCPU-hours."]}}